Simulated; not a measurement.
{"formula": "Ti5Te4", "space_group": "I4/m", "property": "surface energy and work function", "of": {"face": "(1 0 0)", "termination": "Te, with Ti at 0.87 Å beneath it as cut"}, "method": {"name": "r²SCAN on a slab", "program": "dft", "known_error": "In our r²SCAN tests on four faces of Fe and Ni, work functions were 0.25 to 1.0 eV too low, and Fe's mean surface energy matched measurement; other magnets' are untested."}, "notes": ["The slab was started in the crystal's magnetic order, and no other was tried at the face.", "The surface stress is rough: in our test on one face of a metal, it went from 0.8 to 1.9 N/m with the mesh and the thickness.", "The moments are sizes, for each element's outermost atoms, however deep those lie. Each is within a sphere whose radius is about 0.4 of its atom's shortest bond, so a change in that bond at the face changes the value by that alone.", "The cut isn't flat, but goes round some atoms.", "The cut breaks 10.0 Ti–Te (2.83 to 2.89 Å) bonds per nm², for the two new faces together.", "The slab is bare and stoichiometric. A learned potential (PET-OMat) chose its cut and starting positions, from which r²SCAN relaxed it. A reconstruction may have been missed, and no other thickness was tried.", "The values leave out spin–orbit coupling."], "caution": "The crystal's structure or ground state is in some doubt; see the notes after the results.", "structure": {"cell": {"a": 10.304, "c": 3.928}, "sites": [["Ti", "2a", 0, 0, 0], ["Ti", "8h", 0.3184, 0.3927, 0], ["Te", "8h", 0.0684, 0.2723, 0]], "relaxed_in": "r²SCAN", "starting_structure": "a measured one from the Crystallography Open Database", "slab": {"atoms": 54, "thickness_A": 15.7, "surface_cell": {"a": 7.86, "b": 10.92, "gamma": 111.5}}}, "values": {"surface_energy_J_per_m2": 0.45, "work_function_eV": 4.04, "tensile_surface_stress_averaged_over_directions_N_per_m": -0.5, "outer_atoms_move_out_from_slab_middle_A": {"Te": -0.01}, "moment_within_spheres_of_topmost_atoms_μB": {"Ti": 1.31}, "their_moment_within_spheres_in_the_crystal_μB": {"Ti": 1.09}}, "ground_state": {"method": "r²SCAN", "program": "dft", "energy_above_hull_meV_per_atom": 0, "magnetic_order": "antiferromagnetic"}, "notes_on_the_results": {"notes": ["The remaining notes are on the crystal's structure and ground state.", "Its volume ends 7% larger than in the measured structure from which it began, which is beyond the usual error.", "Only some starts reach its moments, and DFT often gives such a metal moments that the real one lacks, so this one's may not be real.", "In its magnetic order, a distortion strains the crystal by up to 1.6% and shifts atoms by up to 0.07 Å, which is averaged out in the structure that is given."]}, "run_times": {"this_property": ["The learned potential PET-OMat, first guess at the structure, which DFT may not use (18 atoms): 13 s on 4 vCPUs (Intel Xeon).", "The learned potential PET-OMat, screening and relaxations of candidate slabs, 3 runs (at most 96 atoms): from 25 s (1 face) to 2.9 min (13 faces) on 16 vCPUs, summing to 4.5 min.", "r²SCAN relaxation in a fixed cell, 2 runs (spin-polarised, cell with vacuum): 10 min (36 atoms, 25 k-points, 7 steps) and 1.7 h (54 atoms, 20 k-points, 11 steps) on 16 vCPUs (AMD EPYC).", "r²SCAN relaxation in a fixed cell (72 atoms, 15 k-points, spin-polarised, cell with vacuum, 7 steps): 66 min on 32 vCPUs (Intel Xeon).", "r²SCAN single point, 4 runs (spin-polarised): from 2.4 min (18 atoms, 455 k-points) to 44 min (18 atoms, 588 k-points) on 16 vCPUs, summing to 77 min.", "r²SCAN single point, 2 runs (spin-polarised, cell with vacuum): 7.5 min (54 atoms, 35 k-points) and 3.3 h (72 atoms, 28 k-points) on 32 vCPUs.", "Together these used 197 vCPU-hours.", "These runs were for 3 cuts of its faces together."]}}